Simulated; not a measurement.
{"formula": "MnRhIrGa", "space_group": "F-43m", "property": "optical response and colour of a metal", "method": {"name": "r²SCAN", "program": "dft", "known_error": "In our tests on 21 metals, its reflectance near 633 nm missed the measured one by 4 percentage points in the median, but by 19 to 28 in copper, TiN and AuAl₂, and in an earlier test by 38 in VN."}, "notes": ["The spectrum is that of independent particles, without local fields or spin–orbit coupling. The free electrons' damping isn't calculated, but taken as 0.1 eV. The transitions between bands are smeared by 0.1 eV, and their lifetimes, which would smooth peaks and dips, are left out.", "A reflectance is a flat surface's at normal incidence, and the colour is that of its mirror reflection in daylight. They and ε are means over polarisations. The film is free-standing and has that mean ε, and the sunlight is AM1.5G. The sphere is far smaller than the wavelength, and a value for a range is a mean over photon energy.", "These are the figures of the magnetic order that is given, and can change much with that order. The plasma energy and colour can be far off if the moments are false. Its magnetic order, with its orbitals, has less symmetry than the structure, and so adds to any difference between polarisations. Domains, or warmth, would average that part out.", "The lowest plasmon is taken as the first energy at which ε₁ rises through zero with an ε₂ under 2, or under 5 if that zero is sharp. The strongest peak of energy loss can lie far higher. Over 8 eV ε₁ often grazes zero, so the plasmon can be many eV wide, and another zero could have counted. Its energy hasn't been tested against measurement.", "The remaining notes are on the crystal's structure and ground state.", "r²SCAN can give a metal moments that are too large, or that the real one lacks, and can choose the wrong order."], "caution": "The crystal's structure or ground state is in some doubt; see the notes after the results.", "structure": {"cell": {"a": 6.039}, "sites": [["Mn", "4a", 0, 0, 0], ["Rh", "4c", 0.25, 0.25, 0.25], ["Ir", "4d", 0.75, 0.75, 0.75], ["Ga", "4b", 0.5, 0.5, 0.5]], "relaxed_in": "r²SCAN", "starting_structure": "a calculated one from the Alexandria database"}, "values": {"unscreened_plasma_energy_of_free_electrons_eV": 4.25, "polarisation_of_plasmon_and_onset": "in the direction in which the crystal conducts best", "lowest_plasmon_eV": 19.91, "interband_onset_eV": null, "reflectance_percent": {"450 nm": 50, "550 nm": 51, "633 nm": 49, "650 nm": 50}, "permittivity_at_633_nm": {"ε1": 7.8, "ε2": 20}, "interband_ε2": {"0.5 eV": 30, "0.75 eV": 30, "1 eV": 27, "1.25 eV": 21, "1.5 eV": 19, "2 eV": 20, "3 eV": 16, "5 eV": 8.6}, "colour_CIELAB": {"L*": 76, "a*": 0, "b*": 1, "C*": 1}, "sunlight_absorbed_by_an_opaque_piece_percent": 47, "daylight_through_a_10_nm_film_percent": 22, "width_of_hyperbolic_range_eV": null, "absorption_of_a_small_sphere_in_water_um2_per_um3": {"400 to 700 nm": 12, "700 to 1350 nm": 5.6}, "mean_interband_ε2_from_800_to_2500_nm": 25}, "ground_state": {"method": "r²SCAN", "program": "dft", "energy_above_hull_meV_per_atom": 17, "magnetic_order": "antiferromagnetic"}, "notes_on_the_results": {"notes": ["The free electrons' plasma energy is 4.25 eV (4.5 at 38° from b, 4.5 at 38° from c and 3.7 at 55° from a). The plasmon is given for light polarised in the direction in which the crystal conducts best. That polarisation's ε₁ first rises through zero at 1.31 eV, but with an ε₂ of 21 that is too damped to count as a plasmon. The lowest zero that is sharp, or has little loss, is the plasmon at 19.91 eV.", "For light polarised in the direction in which the crystal conducts best, the ε₂ of the transitions between bands is already over 1 at 0.3 eV, the lowest energy that is looked at, so no onset is given. A clear window, in which it stays under 1 just above the plasmon, is looked for only where the plasmon lies under 5 eV.", "The absorption of a small sphere of it in water has no strong, clear peak between 0.5 and 5 eV, but rises to 62 μm² per μm³ by 5 eV. The sphere's plasmon needs ε₁ near −3.5 and a small ε₂.", "From 0.70 eV to 1.30 eV, ε₁ is negative for one polarisation and positive for another, and that is the widest of several such stretches. But to count as hyperbolic it has to be larger in size than ε₂ in both, and no such range is 0.05 eV wide. Within that stretch it comes nearest at 1.07 eV, where ε is −6.4 + 27i at 37° from a and 5.6 + 23i at 55° from c.", "The order of its spins splits polarisations that the structure makes alike, so its contrast between polarisations and any hyperbolic range may owe something to that order, and aren't given as values.", "The remaining notes are on the crystal's structure and ground state.", "In its magnetic order, a distortion strains the crystal by up to 0.2% and shifts atoms by up to 0.01 Å, which is averaged out in the structure that is given."]}, "run_times": {"this_property": ["r²SCAN single point with independent-particle optics (8 atoms, 2,048 k-points, 128 bands, k·p interpolation between the k-points, spin-polarised): 80 s on 16 vCPUs (AMD EPYC)."]}}